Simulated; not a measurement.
{"formula": "Sr2IrTaO6", "space_group": "Fm-3m", "property": "Mössbauer parameters", "of": {"nucleus": "193Ir"}, "method": {"name": "r²SCAN", "program": "dft", "known_error": "In our tests its isomer shifts missed 7 measured ones by 0.12 mm/s on average, of a range of 2.5, but none was in an alloy."}, "notes": ["The parameters are for atoms at rest. They are calculated with harder PAW data than usual. Velocities are for the γ ray of 73 keV.", "The isomer shift is against Ir metal, from the density at the nucleus by a straight line that is fitted to the measured shifts of 7 sites. So few sites make the known error itself unsure, and five of them are complex ions, which we calculated in salts of our own choice.", "The values leave out spin–orbit coupling.", "The remaining notes are on the crystal's structure and ground state.", "In our tests on compounds of Rh, Ir, Pd, Pt or Au with oxygen or a halogen, the gap in r²SCAN was typically 30 to 50% narrower than HSE06's, which may itself be too wide.", "With spin–orbit coupling a gap in r²SCAN is usually too narrow, so it needn't be nearer the real one than the gap without."], "values": {"sites": {"Ir": {"isomer_shift_mm_per_s": -2.03, "quadrupole_splitting_mm_per_s": 0}}}, "structure": {"cell": {"a": 7.981}, "sites": [["Sr", "8c", 0.25, 0.25, 0.25], ["Ir", "4a", 0, 0, 0], ["Ta", "4b", 0.5, 0.5, 0.5], ["O", "24e", 0.2537, 0, 0]], "relaxed_in": "r²SCAN", "starting_structure": "a calculated one from the Alexandria database"}, "ground_state": {"method": "r²SCAN", "program": "dft", "energy_above_hull_meV_per_atom": 21, "magnetic_order": "none"}, "notes_on_the_results": {"notes": ["By Löwdin's projections, Ir's d orbitals hold 7.27 electrons. These counts move charge from anions to cations, so they compare only between sites with like neighbours, and to about 0.03 electron."]}, "run_times": {"this_property": ["r²SCAN single point with electric field gradients (10 atoms, 7×7×7 k-mesh, 800 eV cutoff): 12 s on 4 vCPUs (AMD EPYC).", "r²SCAN single point (10 atoms, 7×7×7 k-mesh): 6 s on 4 vCPUs (AMD EPYC).", "Together these used 72 vCPU-seconds."]}}